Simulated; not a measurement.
{"formula": "BaZrS3", "space_group": "Pnma", "property": "dielectric response", "method": {"name": "r²SCAN perturbation theory for the field, and r²SCAN+rVV10 finite displacements for the vibrations, at 0 K", "program": "dft", "known_error": "In our tests against measurements, in r²SCAN, electronic permittivities over 5, in transition metals' compounds, were typically 16% too high (12 crystals), and static ones over 40 were from 6 to 130% too high, the largest worst (8, mostly measured at room temperature)."}, "notes": ["In our tests on crystals that have gaps under 1.5 eV and no Pb or Bi, the electronic permittivity was up to 40% off.", "The indices and the reflectance, at normal incidence, hold well below the gap and above the vibrations, and the polarisability is by Clausius and Mossotti's relation. A single permittivity is a mean over directions, and the single index and the reflectance follow from the mean electronic permittivity. The principal indices are listed lowest first, and the birefringence is their spread.", "Tensors have x along a and y in the plane of a and b, and a Born tensor is that of the atom at its site's listed position, with a row for each direction of the field. An element's sites are numbered in the structure's order.", "The listed frequencies are harmonic, at Γ and transverse, with each degenerate set given once. Stability away from Γ wasn't calculated.", "The remaining notes are on the crystal's structure and ground state.", "The gap in r²SCAN+rVV10 is typically 20 to 30% too narrow, by our tests."], "caution": "Some of these results are doubtful; see the notes after them.", "values": {"static_permittivity": 61.5, "electronic_permittivity": 8.26, "ionic_permittivity": 53.3, "refractive_index": 2.87, "principal_refractive_indices": [2.861, 2.879, 2.884], "birefringence": 0.023, "reflectance_below_the_gap": 0.234, "electronic_polarisability_Å3_per_formula_unit": 21.0, "static_permittivity_tensor": [[57.3, 0, 0], [0, 64.1, 0], [0, 0, 63.2]], "electronic_permittivity_tensor": [[8.29, 0, 0], [0, 8.32, 0], [0, 0, 8.19]], "born_charges_e": [{"site": "Ba", "mean": 2.69, "tensor": [[2.67, 0, 0.21], [0, 2.69, 0], [0.22, 0, 2.72]]}, {"site": "Zr", "mean": 7.54, "tensor": [[7.54, -0.01, -0.61], [-0.02, 7.65, -0.73], [0.75, 0.93, 7.43]]}, {"site": "S1", "mean": -3.42, "tensor": [[-1.95, 0, -0.18], [0, -6.15, 0], [0.01, 0, -2.16]]}, {"site": "S2", "mean": -3.41, "tensor": [[-4.13, 0.06, 2.03], [0.07, -2.1, 0.01], [1.97, -0.05, -3.99]]}], "infrared_active_frequencies_cm-1": [54, 63, 67, 71, 80, 84, 115, 115, 116, 135, 137, 140, 157, 161, 176, 182, 222, 226, 229, 231, 253, 286, 291, 298, 300], "permittivity_that_each_adds": [5.8, 0.12, 0.26, 8.1, 5.82, 1.73, 8.26, 8.21, 7.93, 0.1, 0.01, 1.46, 0.53, 0.98, 0.05, 0.03, 0.12, 0.13, 0.04, 0.01, 0.03, 0.07, 1.24, 1.07, 1.17], "other_optical_frequencies_cm-1": [54, 58, 65, 65, 71, 78, 79, 83, 84, 92, 98, 112, 117, 144, 153, 166, 168, 176, 179, 209, 213, 217, 222, 226, 289, 291, 292, 292, 305, 395, 409, 428], "highest_polar_longitudinal_frequency_cm-1": 400}, "measured": ["The measured static permittivity is 80 ± 14, a mean over seven samples, from 2 to 300 K, by impedance spectroscopy, on single crystals (Filippone et al., arXiv:2006.10655, 2020).", "A static permittivity can change greatly with temperature where a phonon is soft.", "Measured: static permittivity 80 (distorted perovskite (GdFeO3 type), single crystal, impedance spectroscopy)."], "structure": {"cell": {"a": 7.098, "b": 9.993, "c": 7.011}, "sites": [["Ba", "4c", 0.0467, 0.25, 0.4902], ["Zr", "4a", 0, 0, 0], ["S", "4c", 0.4951, 0.25, 0.5633], ["S", "8d", 0.2105, 0.533, 0.7105]], "relaxed_in": "r²SCAN+rVV10", "starting_structure": "a calculated one from the Materials Project"}, "ground_state": {"method": "r²SCAN+rVV10", "program": "dft", "energy_above_hull_meV_per_atom": 0, "magnetic_order": "none"}, "notes_on_the_results": {"notes": ["The least direct gap is only 1.33 eV in r²SCAN, whose gaps are usually too narrow, so the electronic permittivity and the figures that follow from it may be too large. In our tests r²SCAN's ε∞ was 7% above measurement in GaAs, but 29% in Cu₂O, whose band edge has d states.", "Of the 53.3 that the ions add to the mean permittivity, 8.26 comes from the vibration at 115 cm⁻¹ (kinetic energy 74% S, 13% Ba and 13% Zr), 8.21 from that at 115 cm⁻¹ (71% S and 24% Ba) and 8.10 from that at 71 cm⁻¹ (67% Zr and 27% Ba). The lowest vibration that adds 0.1 or more is at 54 cm⁻¹ (84% Zr), and adds 5.80. The polar vibrations' mean frequency, weighted by what each adds and taken over inverse squares, is 88 cm⁻¹.", "The lowest optical vibration's kinetic energy is 52% Ba, 33% Zr and 15% S, and the highest one's 100% S.", "The structure's symmetry forbids piezoelectricity."]}, "run_times": {"this_property": ["r²SCAN+rVV10 finite-difference Γ-point phonons with their ground state (20 atoms, 72 k-points): 3.2 min on 16 vCPUs (AMD EPYC).", "r²SCAN DFPT permittivity and Born charges with their ground state (20 atoms, 72 k-points, further k-points of its own for the field's response): 1.7 min on 16 vCPUs (AMD EPYC).", "Together these used 78 vCPU-minutes."]}}